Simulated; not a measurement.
{"formula": "La5Ag4Au", "space_group": "P4/mmm", "property": "Bader charges", "method": {"name": "r²SCAN, with Bader's analysis of the density", "program": "our DFT code", "known_error": "In our tests on over 100 crystals, our DFT code's and VASP's mean charges of an element differed by 0.01 e in the median, and by about 0.3 e at most, in perchlorates, where our DFT code's match a calculation with all the electrons."}, "notes": ["Sites are numbered by element in the order of the structure's list, and are given only where an element's atoms differ by 0.05 e or more.", "A Bader charge is not an oxidation state: in a salt it's usually smaller, and in an alloy it also counts how the atoms share the space.", "Our own script averages the atoms' charges, and gives any maximum of the density on a bond between two like atoms of a non-metal or metalloid to those atoms.", "Electrons between the atoms, as in an electride, count as an atom's unless the density has a maximum there.", "The values leave out spin–orbit coupling."], "values": {"mean_charges_e": {"La": 1.36, "Ag": -1.3, "Au": -1.59}, "charges_of_unlike_sites_e": {"La1": 1.32, "La2": 1.32, "La3": 1.41}, "mean_basin_volumes_Å3": {"La": 24.5, "Ag": 30.5, "Au": 31.6}}, "structure": {"cell": {"a": 3.799, "c": 19.13}, "sites": [["La", "1a", 0, 0, 0], ["La", "2g", 0, 0, 0.2014], ["La", "2g", 0, 0, 0.404], ["Ag", "2h", 0.5, 0.5, 0.1006], ["Ag", "2h", 0.5, 0.5, 0.3], ["Au", "1d", 0.5, 0.5, 0.5]], "relaxed_in": "r²SCAN", "starting_structure": "a calculated one from the Alexandria database"}, "ground_state": {"method": "r²SCAN", "program": "our DFT code", "energy_above_hull_meV_per_atom": 19, "magnetic_order": "none"}, "run_times": {"this_property": ["Our DFT code, r²SCAN single point with Bader charges (10 atoms, 324 k-points): 61 s on 4 vCPUs (Intel Xeon)."]}}